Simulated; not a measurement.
{"formula": "SrTeSe2", "space_group": "Pm", "property": "point defect", "of": {"defect": "Sb on Se's site", "site": ["Se", "2c", -0.0094, 0.25, 0.6492]}, "method": {"name": "r²SCAN+rVV10 supercell at one k-point, searched from several starting structures in PBEsol, corrected for its size, and set against HSE06's band edges", "program": "VASP 6.6.1, with our DFT code for the band edges and the permittivity, and pydefect 0.10.1 for the correction", "known_error": "Twenty-four acceptors' levels were 0.26 eV from measured ones on average, and mostly too deep; formation energies were 0.5 eV off for Schottky and Frenkel pairs, nearly all in halides, and a like calculation of neutral oxygen vacancies was 0.8 eV off."}, "notes": ["Only the nearest neighbours are listed, so longer bonds may be left out.", "The remaining notes are on the crystal's structure and ground state.", "Without spin–orbit coupling, a narrow gap in r²SCAN+rVV10 of a compound of Sb, Te, Hg or Tl can be too wide as well as too narrow.", "With spin–orbit coupling a gap in r²SCAN+rVV10 is usually too narrow, so it needn't be nearer the real one than the gap without."], "caution": "Some of these results are doubtful; see the notes after them.", "values": {"host_band_gap_eV": 0.94, "stable_charges": [0, -1], "further_charges_may_be_stable": true, "transition_levels": [{"charges": "0/-1", "above_valence_band_eV": null, "below_conduction_band_eV": null}], "formation_energy_with_fermi_level_at_valence_band_top_eV": {"0": null, "-1": 2.18}, "formation_energy_with_fermi_level_in_mid_gap_eV": 1.71, "growth_for_these_energies": {"favours_the_defect": "most", "chemical_potentials_from_elements_at_0_K_eV": {"Sb": -0.68, "Se": -0.09}, "in_equilibrium_with": ["the phases into which the crystal would decompose, in its place", "elemental Te", "solid SrSe from the Materials Project", "solid SrTeSe₃ (structure by analogy)", "solid SrSbSe₃ from the Materials Project"]}}, "structure": {"cell": {"a": 4.434, "b": 7.746, "c": 7.077, "beta": 92.34}, "sites": [["Sr", "1a", 0, 0, 0], ["Sr", "1b", 0.0126, 0.5, 0.3013], ["Te", "1a", 0.2559, 0, 0.4734], ["Te", "1b", 0.3258, 0.5, 0.8731], ["Se", "2c", -0.0094, 0.25, 0.6492], ["Se", "2c", 0.5133, 0.2546, 0.1405]], "relaxed_in": "r²SCAN+rVV10", "starting_structure": "a calculated one from the Alexandria database"}, "ground_state": {"method": "r²SCAN+rVV10", "program": "our DFT code", "energy_above_hull_meV_per_atom": 56, "magnetic_order": "none"}, "notes_on_the_results": {"notes": ["Charges from +1 to −1 were calculated, in a supercell of 48 atoms whose images lie 11.5 Å apart. There, at one mean-value k-point, away from Γ, VASP relaxed ten defect structures with PBEsol, and then, with r²SCAN+rVV10, the best at each charge that the defect held. A relaxation stops, often at its first step in the second functional, once it is predicted to gain under 4 meV more in the first or 8 meV in the second, and that gain is counted. One that runs out of steps may have up to 50 meV left. The size correction (after Kumagai and Oba) uses a static permittivity of 9 to 41 by axis. Of two sites it is on the one that is lowest at a charge of −1, by 0.97 eV in PBEsol. Its other charges were started only there, and on another site its levels may differ.", "Aligned by the mean electrostatic potential, HSE06's valence-band top lies 0.21 eV below r²SCAN+rVV10's, and its conduction-band bottom 0.14 eV above r²SCAN+rVV10's, whose gap is 0.59 eV with the supercell's settings. These values leave out spin–orbit coupling, which narrows the ground state's gap by 0.12 eV. Unless it is said below, a deep level stays put while those edges move, so its depth changes by that edge's shift.", "The level (0/−1) isn't settled: at a charge of 0, the search for a trapped hole found only one that is spread over many atoms, whose depth this method can't give. It isn't known whether the defect can turn positive.", "At a charge of −1, it has 2 Te at 2.83 Å and 2 Sr at 3.29 to 3.32 Å, where Se had 2 Te at 2.61 to 2.88 Å and 2 Sr at 3.14 Å, and lies 0.5 Å off the site.", "These energies put the crystal 56 meV per atom above its competing phases of other formulas, so it is taken as level with them, which narrows the chemical potentials' range or fixes them.", "These further numbers aren't settled. A state at a charge of +1 isn't counted, since a carrier is too loosely held for this method to be trusted on its energy. A state at a charge of 0 isn't counted, since a carrier might trap itself more deeply. If they are counted, then by r²SCAN+rVV10's own states, at +1, 0 and −1, (+1/0) lies 0.02 eV above the valence-band top, and (0/−1) lies 0.16 eV above the valence-band top. A carrier in a wide orbital is counted from its band edge there, and moves with it from r²SCAN to HSE06. The energy of so spread a hole depends on the cell. At its one k-point, the perfect crystal's highest filled level lies 0.08 eV below the valence-band top.", "These numbers aren't settled, and are only for information. With the Fermi level at the valence-band top, the formation energy came out at 2.17 eV or less at a charge of 0. A bound isn't a run's energy, but that of the next charge with a weakly bound carrier added.", "No growth is in equilibrium with so unstable a crystal. Its own atoms' chemical potentials are on average 0.06 eV higher than those that are used, and one element's may be many times that, which would shift the formation energies, but not the levels."]}, "run_times": {"this_property": ["Our DFT code, r²SCAN single point, 2 runs (8 atoms): 14 s (45 k-points) and 21 s (168 k-points) on 4 vCPUs (AMD EPYC).", "Our DFT code, r²SCAN single point with band energies (8 atoms, 90 k-points, bands at 176 k-points): 17 s on 16 vCPUs (AMD EPYC).", "Our DFT code, r²SCAN single point with band energies, 2 runs (8 atoms, 90 k-points): 19 s (bands at 20 k-points) and 25 s (bands at 30 k-points) on 4 vCPUs (AMD EPYC).", "Our DFT code, HSE06 single point with band energies (8 atoms, 72 k-points, bands at 4 k-points): 2.3 min on 16 vCPUs (AMD EPYC).", "Our DFT code, r²SCAN single point with band energies (8 atoms, 84 k-points, bands at 4 k-points): 17 s on 4 vCPUs (Intel Xeon).", "Our DFT code, r²SCAN DFPT Γ-point phonons, permittivity and Born charges with their ground state (8 atoms, 90 k-points, 420-point k-mesh for the density and further k-points of its own for the field's response): 90 s on 16 vCPUs (AMD EPYC).", "pydefect, finite-size charge corrections, 10 runs: 2 to 3 s each on 4 vCPUs (AMD EPYC), summing to 22 s.", "Its runs, timed or not, include those on the perfect crystal, and any on an element, but not those behind its hull of competing phases."]}}